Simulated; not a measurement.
{"formula": "RbBi", "space_group": "P2_1/c", "property": "band gap under pressure", "method": {"name": "r²SCAN+rVV10, from cells of slightly less and more volume with the shape and atoms relaxed, at 0 K", "program": "dft", "known_error": "In our tests of r²SCAN on nine mostly stiff crystals without moments, the gap's dE/d ln V was on average 1.0 eV from the measured one and its dE/dP 7 meV per GPa, though a soft crystal's error per GPa can be many times that."}, "notes": ["The remaining notes are on the crystal's structure and ground state.", "The ground state's band edges weren't searched for again with spin–orbit coupling, so its gap with that may be too wide. The ground state's two gaps alone don't show whether spin–orbit coupling has inverted the bands.", "Without spin–orbit coupling, the gap in r²SCAN+rVV10 of a compound of Pb, Bi or Po can be far wider than the real one, as it is in PbTe and Bi₂Te₃.", "With spin–orbit coupling a gap in r²SCAN+rVV10 is usually too narrow, unless the bands are inverted, so it needn't be nearer the real one than the gap without."], "caution": "Some of these results are doubtful; see the notes after them.", "structure": {"cell": {"a": 14.756, "b": 7.439, "c": 13.919, "beta": 113.95}, "sites": [["Rb", "4e", 0.1051, 0.1985, 0.4682], ["Rb", "4e", 0.1556, 0.5772, 0.6869], ["Rb", "4e", 0.3485, 0.6283, 0.0487], ["Rb", "4e", 0.3807, 0.1337, 0.8603], ["Bi", "4e", 0.077, 0.7025, 0.3827], ["Bi", "4e", 0.1048, 0.0684, 0.7313], ["Bi", "4e", 0.3918, 0.1139, 0.1358], ["Bi", "4e", 0.4279, 0.6506, 0.8146]], "relaxed_in": "r²SCAN+rVV10", "starting_structure": "a calculated one from the Materials Project"}, "values": {"gap_slope_with_pressure_meV_per_GPa": 52.7, "gap_slope_with_log_volume_eV": -0.63, "least_direct_gap_slope_with_log_volume_eV": -1.4, "hydrostatic_bulk_modulus_GPa": 11.9}, "ground_state": {"method": "r²SCAN+rVV10", "program": "dft", "energy_above_hull_meV_per_atom": 0, "band_gap_eV": 0.59, "band_gap_with_spin_orbit_eV": 0.43, "magnetic_order": "none"}, "notes_on_the_results": {"notes": ["With 2% less and more volume (steps of 0.02 in ln V), and the shape and atoms relaxed, the pressure changes by +0.25 and −0.22 GPa, which is a bulk modulus of 11.9 GPa. Each 1% of volume changes a by 0.39%, b by 0.19% and c by 0.35%, and the angles too.", "The r²SCAN+rVV10 gap changes by +12 meV when squeezed and by −13 meV when stretched, so dE/d ln V is −0.63 eV and dE/dP is 52.7 meV per GPa.", "The least direct gap changes by +28 meV when squeezed and by −28 meV when stretched, so its dE/d ln V is −1.40 eV and its dE/dP is 118.1 meV per GPa.", "A slope of under 1 eV in the volume is within the method's error, so even its sign is unsure.", "Spin–orbit coupling may invert the bands, and these values, which leave it out, could then be far off.", "The remaining notes are on the crystal's structure and ground state.", "Learned potentials relaxed some other structures of this formula and put them higher, and DFT didn't calculate them, so one may still be lower."]}, "run_times": {"this_property": ["r²SCAN+rVV10 relaxation in a fixed cell, 7 runs (32 atoms, 32 k-points): from 43 s (1 step) to 3.2 min (5 steps) on 16 vCPUs (Intel Xeon), summing to 12 min.", "r²SCAN+rVV10 single point with band energies, 3 runs (32 atoms, 24 k-points, bands at 19 k-points): 24 to 60 s each on 16 vCPUs (Intel Xeon), summing to 1.9 min.", "Together these used 3.8 vCPU-hours."]}}